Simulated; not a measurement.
{"material": "amorphous Ge₂₁Se₄₀Te₃₉", "family": "selector and phase-change alloys", "design": {"base": "Se", "second": "Te", "second_percent": 39, "third": "Ge", "third_percent": 21, "fourth": null, "fourth_percent": 0}, "nominal_atomic_percent": {"Ge": 21.0, "Se": 40.0, "Te": 39.0}, "method": "A learned potential (a NEP) cooled 6 melts of about 100 atoms (starting temperature 1200 K) at 0.7 K/ps, under 0.3 GPa, and another, PET-MAD, annealed them. r²SCAN+rVV10 then relaxed each glass's atoms and volume at 0 K. The melts were cooled under a load, which was chosen to bring six trial glasses near their measured densities. So fast a quench leaves more disorder than a real glass has, and the composition may really crystallise or unmix. The cells were relaxed in r²SCAN+rVV10 at one k-point, without spin, first by VASP and then more tightly by our DFT code, which moved a cell's atoms by up to 1.25 Å. The density, the neighbours, the spectrum and HSE06's levels are our DFT code's, of the cells as it left them. The moduli, the formation energy and any dielectric constant are VASP's, of the cells as VASP had left them. A cell counts as relaxed if no force is over 0.15 eV/Å. A learned potential proposes how the ions follow a strain or a field, and directions in which it slides are pinned. That can leave one cell's modulus a fifth too high. The moduli are Voigt's averages, an upper bound. Neighbours are counted within 0.4 Å of the sum of their covalent radii but not across four-membered rings, and their means are over the atoms. The mean bond length averages each kind of bond's median. The formation energy is from the elements' crystals and molecules, whose runs had their own cutoff and k-meshes, with no correction. The electrons' responses are plain r²SCAN's. The spectrum is our DFT code's, of independent electrons on a 2×2×2 mesh, with the empty bands raised by HSE06's shift. Tauc's line is fitted where α is 100,000 to 400,000 per cm. The index is at 1550 nm, from that spectrum alone. The index leaves out the defects' absorption, below the Tauc gap or under 0.25 eV in r²SCAN. From that cut up to the foot of the range of Tauc's fit, or to 0.2 eV above the cut if that is higher, ε₂ is capped by a curve of Tauc's form, (1 − cut/E)², which is scaled to meet the spectrum there, so that ε₂ falls to zero with no step. That shape is a choice. The index's standard error holds the cut and the cap still. A nearly gapless cell's index can be a fifth from the others'. The gap between a cell's HSE06 levels is left out where its gap at Γ in r²SCAN+rVV10 is under 0.25 eV, as such a cell may have a lower state with spin. In plain r²SCAN the mean gap of the cells whose HSE06 gaps are given is 0.66 eV at Γ, but 0.55 eV on the spectrum's mesh, so a gap at Γ can overstate a cell's band gap.", "check_against_measurements": {"summary": "Against measurements on chalcogenide films and glasses, this method's mean error, and its root-mean-square error in a change, were: density 3% low and 4% (32 cases, and 1 with no value); Young's modulus 14% low and 20% (32 cases); index 7% high and 11% (18 cases); dielectric constant κ 4% high and 24% (8 cases, and 2 with no value); Tauc gap 22% low and 29% (27 cases). Over amorphous materials of all sorts, they were 1% high and 2% for 50 bond lengths, and 1% high and 13% for 53 coordination numbers. Between like materials the Tauc gap did no better than predicting no change. There were too few cases to judge dielectric constant κ. No formation energy or thermal conductivity was compared. The check didn't have the cap on the spectrum, or our DFT code's relaxation, spectra and levels, so the errors with those are untested.", "properties": {"density": {"bar": "met", "least_change_taken_as_resolved": "10%"}, "Young's modulus": {"bar": "missed, with an error in a change of 20%, against a bar of 13% and 44% for predicting no change", "least_change_taken_as_resolved": "22%"}, "refractive index": {"bar": "missed, with an error in a change of 11%, against a bar of 3.5% and 22% for predicting no change", "least_change_taken_as_resolved": "13%"}, "mean bond length": {"bar": "missed, with an error in a change of 2.7% among films, against a bar of 2% and 22% for predicting no change", "least_change_taken_as_resolved": "4%"}, "mean coordination number": {"bar": "missed, with an error in a change of 13% (15% among films), against a bar of 10% and 69% for predicting no change", "least_change_taken_as_resolved": "17%"}}, "failed": {"Tauc gap, between like materials": "an error in a change of 29%, against a bar of 9% and 24% for predicting no change"}}, "density_g_per_cm3": {"mean": 4.882, "standard_error": 0.025, "cells": 6}, "youngs_modulus_gpa": null, "refractive_index": {"mean": 3.176, "standard_error": 0.02, "cells": 6}, "tauc_gap_ev": {"mean": 1.03, "standard_error": 0.03, "cells": 6}, "mean_coordination": {"mean": 2.473, "standard_error": 0.02, "cells": 6}, "mean_bond_length_angstrom": {"mean": 2.525, "standard_error": 0.005, "cells": 6}, "formation_energy_ev_per_atom": {"mean": -0.06, "standard_error": 0.001, "cells": 6}, "reuss_lower_bound_on_youngs_modulus_gpa": null, "neighbours": {"Ge": {"Ge": {"number": 0.032, "median_distance_angstrom": 2.493}, "Se": {"number": 3.095, "median_distance_angstrom": 2.385}, "Te": {"number": 0.849, "median_distance_angstrom": 2.613}}, "Se": {"Ge": {"number": 1.625, "median_distance_angstrom": 2.385}, "Se": {"number": 0.033, "median_distance_angstrom": 2.35}, "Te": {"number": 0.35, "median_distance_angstrom": 2.584}}, "Te": {"Ge": {"number": 0.457, "median_distance_angstrom": 2.613}, "Se": {"number": 0.359, "median_distance_angstrom": 2.584}, "Te": {"number": 1.325, "median_distance_angstrom": 2.79}}}, "spectrum": {"note": "Near and below the gap it includes the defect states that so fast a quench leaves. There one cell's transition can dominate, and so coarse a mesh can exaggerate it. Points that those lowest transitions dominate are left out.", "photon_energy_ev": [1.0, 1.5, 2.0, 2.5, 3.0, 3.5, 4.0], "epsilon_2": [0.983, 3.244, 6.473, 9.321, 10.37, 9.157, 7.815]}, "each_cells_hse06_gap_between_levels_at_gamma_ev": [1.061, null, 1.105, null, 0.851, 1.068], "hse06_shift_of_the_spectrum_ev": 0.399, "each_cells_refractive_index": [3.142, 3.242, 3.203, 3.121, 3.208, 3.135], "notes_on_the_results": {"why_null": "Values of youngs_modulus_gpa and reuss_lower_bound_on_youngs_modulus_gpa that aren't known to be sound are left out.", "remarks": ["Cell 1 gave no response to a field. As VASP had left it, its electrons didn't converge along every axis, and its response is left out.", "Cell 2 gave no response to a field. As VASP had left it, its gap in r²SCAN is under 0.25 eV, which is too narrow for a finite field.", "Cell 3 gave no response to a field. The electrons didn't reach self-consistency.", "Cell 4 gave no response to a field. As VASP had left it, its gap in r²SCAN is under 0.25 eV, which is too narrow for a finite field.", "HSE06's highest filled and lowest empty levels at Γ may be a defect's.", "HSE06's shift is how much further apart it puts the six levels on each side of the gap, on average, than r²SCAN does.", "Tauc's line is fitted to the cells' mean r²SCAN spectrum of independent electrons, raised by HSE06's shift, where α is 100,000 to 400,000 cm⁻¹.", "The cells that have a spectrum have a mean density of 4.882 g/cm³.", "The index depends on the place and the shape of its cut. With a linear ramp from 0.2 eV below the cut to 0.2 eV above it, in place of the cap, it would be 3.237."]}, "run_times": ["melt and quench on a learned NEP in LAMMPS, and an anneal on PET-MAD-S 1.6, 6 runs (100 atoms): 1,373 to 1,535 s each on 4 vCPUs (AMD EPYC).", "r²SCAN+rVV10 relaxation in our DFT code, 6 runs (100 atoms): 90 to 580 s each on 8 vCPUs (AMD EPYC, Intel Xeon).", "r²SCAN optical spectrum and HSE06 levels in our DFT code, 6 runs (100 atoms): 124 to 232 s each on 16 vCPUs (AMD EPYC, Intel Xeon)."]}